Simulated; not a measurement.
{"material": "amorphous SiO₂/largely crystalline HfO₂ with an oxide layer of 50% Ac and 50% P", "family": "dipole layers between amorphous silica and largely crystalline hafnia", "design": {"dopant": "P", "codopant": "Ac", "share": 50}, "added_cations_1e14_per_cm2": {"Ac": 3.63, "P": 3.63}, "method": "Learned potentials made this structure. NEP89 quenched the two films, and PET-MAD relaxed them, and then, with every mass set to 25 u, melted the middle of the stack at 5000 K, held it at 3200 K for 4.5 ps, cooled it to 1400 K in 9 ps and then to 100 K, and relaxed it. r²SCAN at 500 eV (PAW, Γ point, dipole correction) then relaxed it for up to 12 steps, towards 0.12 eV/Å. Atoms tagged 0 stayed where the potentials put them, and those tagged 2 moved as one body. The undoped stacks' and crystalline oxides' values were calculated beforehand in the DFT code, with the same PAW files. A threshold shift is the vacuum step of a blank, which is the same stack with a layer of HfO₂, less this stack's. In trials with P alone, no chain of bonds joined the silica to the hafnia in 3 of 16 cells. The shift of such a cell is that of two separate faces with the oxide between them, and not of a bonded gate stack.", "check_against_measurements": "This method missed its check: for six elements, differences between mean shifts were 0.32 V off, where 0.25 was allowed and predicting no change gives 0.44. That supports a large change's direction, and not its size. The other quantities are unchecked. No measured shift was compared for Ac. No measured shift was compared for P.", "limits": "There is no silicon channel, gate metal or fixed charge, and the layer was put at the interface by hand. The potentials have no explicit long-range electrostatics. PET-MAD's energies favour large dipoles more than r²SCAN's do, so it probably exaggerates differences between layers. The slab's free faces can set its gap. The melt's height is fixed by an assumed volume for each oxide, which the added thickness mostly repeats.", "note": "This is one small glass. Its step scatters from glass to glass by 0.6 to 1.2 V, depending on the layer, so only the mean of many is a prediction. A state's shares are as the DFT code divides it among the atoms, and another division would give other shares.", "zero_of_the_shifts": "The blank only adds HfO₂ to HfO₂, which should shift nothing, yet its vacuum step lies 0.26 ± 0.05 V from that of the stack with no layer, for an unknown cause. So the zero of these shifts is unsure by about that much, and those from the blank were mostly more negative than the measured ones.", "threshold_shift_of_all_cells_V": {"mean": -0.328, "standard_error": 0.091, "cells": 127, "mean_from_the_stack_with_no_layer": -0.067}, "r2SCAN": {"vacuum_step_hafnia_less_silica_eV": -2.0, "slab_gap_eV": 3.489, "highest_filled_state_shares": {"O": 0.91, "Si": 0.03, "Hf": 0.0, "Ac": 0.05, "P": 0.0}, "lowest_empty_state_shares": {"O": 0.4, "Si": 0.0, "Hf": 0.6, "Ac": 0.0, "P": 0.0}, "threshold_shift_V": 0.138, "largest_force_left_eV_per_angstrom": 0.092, "dopants": {"Ac": {"effective_coordination_number": 5.14, "oxygen_bond_angstrom": 2.512, "share_of_its_oxygens_on_Si": 0.29, "share_of_its_oxygens_on_Hf": 0.48}, "P": {"effective_coordination_number": 3.92, "oxygen_bond_angstrom": 1.54, "share_of_its_oxygens_on_Si": 0.13, "share_of_its_oxygens_on_Hf": 0.47}}, "Si_O_Si_bridges": 45, "oxygens_on_one_Si": 6, "O_O_bonds": 0}, "structure_from_the_learned_potentials": {"cell_angstrom": [10.5, 10.5, 30.0], "elements": "O O O O Si O Si O O O O O Si O O Si Si Si O Si Si O O O Si O Si O O Si O O O Si O O O O O Si Si O O Si O O O O O Si Si O O O O O O Si Si O Si O O O Si Si O O Si O O Si O Hf Hf O O O O O O O O O O O O Hf O O Hf Hf O O O Hf Hf O O Hf O Hf Hf O Hf Hf Hf Hf O O Hf O Hf O O O O O O O O O O Hf O O O O Hf Hf Hf Hf O O O O Hf O Hf O O Hf O O O O Ac O O P Ac O O O Ac O O Ac P O O O P O P O O O", "tags": "010011110010000101000110111100010010000011101100100010111111000110101101212112222211122112221222111211121121112222121111211121222112122222212111111111111111111111111111", "positions_angstrom": [[7.958, 3.794, 7.564], [6.145, 8.576, 9.981], [5.118, 6.359, 5.264], [9.864, 5.05, 6.013], [2.898, 9.706, 9.442], [0.779, 2.84, 9.691], [3.33, 4.427, 10.956], [6.408, 10.239, 12.013], [9.252, 0.925, 7.715], [0.346, 1.408, 5.582], [4.581, 3.565, 11.517], [6.62, 9.999, 7.578], [1.799, 3.466, 8.526], [5.679, 4.941, 7.353], [5.818, 0.955, 5.405], [1.046, 8.237, 13.756], [1.825, 1.175, 6.26], [6.15, 8.688, 11.609], [1.164, 7.209, 6.471], [4.845, 2.131, 5.956], [5.746, 4.946, 5.72], [6.414, 3.534, 9.606], [6.929, 2.379, 11.837], [1.703, 10.051, 6.265], [0.944, 1.339, 10.307], [4.786, 8.113, 12.288], [7.709, 6.226, 11.648], [6.482, 5.167, 11.602], [5.318, 7.782, 7.594], [0.31, 5.913, 7.045], [3.46, 8.271, 5.919], [2.123, 4.114, 11.919], [8.858, 8.914, 8.744], [5.643, 9.071, 8.527], [2.927, 8.75, 10.715], [2.117, 8.838, 8.344], [7.311, 4.863, 5.255], [4.976, 3.59, 5.204], [1.847, 2.175, 7.548], [2.095, 8.552, 6.746], [9.399, 7.44, 9.385], [0.315, 9.514, 13.068], [7.815, 0.624, 9.983], [9.296, 1.217, 6.086], [0.12, 7.008, 14.166], [3.09, 3.975, 9.381], [4.357, 10.012, 8.845], [9.771, 6.56, 8.07], [8.219, 6.524, 10.114], [6.4, 3.652, 8.037], [5.002, 7.804, 5.994], [8.697, 2.614, 5.51], [0.094, 7.456, 10.441], [8.28, 0.032, 5.536], [10.334, 0.25, 9.904], [8.805, 0.658, 12.483], [7.279, 9.323, 18.795], [8.998, 0.012, 9.025], [7.482, 0.875, 11.555], [2.199, 7.52, 12.81], [6.719, 10.214, 5.941], [3.318, 1.574, 5.682], [5.481, 2.404, 7.466], [0.814, 1.419, 11.929], [10.354, 0.548, 12.874], [8.514, 4.124, 6.068], [2.342, 0.658, 9.875], [6.064, 8.851, 5.316], [6.147, 3.652, 11.175], [7.282, 7.706, 12.198], [1.253, 4.799, 7.777], [3.395, 7.576, 11.68], [6.338, 2.454, 22.973], [8.711, 9.3, 20.705], [7.803, 2.452, 24.365], [7.704, 1.767, 18.148], [3.521, 6.101, 11.004], [1.085, 5.954, 22.976], [1.086, 9.459, 22.972], [1.088, 2.457, 22.982], [9.061, 9.467, 22.775], [3.849, 7.708, 24.732], [1.917, 6.318, 19.932], [3.368, 9.198, 16.803], [5.516, 5.056, 17.136], [6.655, 4.2, 24.795], [3.812, 9.468, 22.776], [7.002, 3.722, 18.226], [10.17, 4.26, 21.146], [3.848, 4.206, 24.742], [5.225, 7.702, 23.266], [7.808, 5.951, 24.364], [7.914, 3.929, 20.053], [1.41, 7.707, 24.784], [9.064, 2.455, 22.783], [5.219, 0.704, 23.265], [6.282, 0.752, 19.274], [6.848, 5.832, 18.997], [2.719, 1.982, 18.859], [10.469, 0.707, 23.267], [4.516, 10.36, 18.783], [3.811, 9.603, 20.657], [1.167, 0.649, 19.624], [6.661, 7.702, 24.791], [3.748, 5.869, 20.713], [3.253, 0.798, 17.279], [7.808, 9.456, 24.361], [3.872, 2.482, 20.586], [10.286, 0.678, 21.176], [4.952, 4.287, 21.151], [2.558, 5.954, 24.361], [6.335, 9.454, 22.976], [2.556, 2.456, 24.37], [9.095, 4.206, 24.739], [3.052, 6.824, 15.839], [1.404, 0.704, 24.794], [4.401, 2.205, 16.569], [2.622, 0.794, 21.025], [2.545, 4.028, 20.556], [1.234, 0.362, 17.583], [9.095, 0.704, 24.74], [2.079, 9.158, 19.75], [5.171, 0.683, 21.104], [8.656, 5.905, 20.622], [6.652, 0.704, 24.79], [0.017, 2.448, 19.286], [3.846, 0.707, 24.738], [1.407, 4.208, 24.796], [10.473, 7.707, 23.263], [9.076, 2.38, 20.709], [0.709, 7.772, 19.26], [10.472, 4.204, 23.27], [4.568, 7.745, 21.11], [9.062, 5.957, 22.779], [9.1, 7.708, 24.732], [3.815, 5.952, 22.779], [2.557, 9.459, 24.36], [3.813, 2.459, 22.784], [5.22, 4.201, 23.27], [7.701, 7.612, 20.828], [6.336, 5.95, 22.98], [0.966, 4.389, 19.4], [9.984, 5.936, 19.047], [10.213, 7.727, 21.072], [8.18, 4.372, 16.885], [7.334, 9.587, 16.348], [9.43, 0.461, 16.937], [8.746, 5.531, 12.633], [6.063, 7.599, 17.341], [5.695, 6.26, 18.091], [9.96, 5.627, 16.234], [10.193, 2.65, 16.311], [1.229, 7.784, 17.238], [8.599, 7.656, 17.355], [3.322, 4.217, 16.018], [10.479, 1.291, 14.358], [0.744, 3.885, 14.45], [0.407, 5.636, 11.967], [0.652, 2.524, 15.136], [1.474, 4.62, 17.483], [1.744, 8.895, 15.072], [2.058, 2.063, 15.538], [2.432, 8.13, 16.282], [7.794, 0.697, 20.649], [7.381, 8.542, 17.429], [4.379, 6.446, 18.801], [5.433, 2.567, 19.202], [10.007, 9.568, 19.132]]}, "structure_after_r2SCAN": {"cell_angstrom": [10.5, 10.5, 30.0], "elements": "O O O O Si O Si O O O O O Si O O Si Si Si O Si Si O O O Si O Si O O Si O O O Si O O O O O Si Si O O Si O O O O O Si Si O O O O O O Si Si O Si O O O Si Si O O Si O O Si O Hf Hf O O O O O O O O O O O O Hf O O Hf Hf O O O Hf Hf O O Hf O Hf Hf O Hf Hf Hf Hf O O Hf O Hf O O O O O O O O O O Hf O O O O Hf Hf Hf Hf O O O O Hf O Hf O O Hf O O O O Ac O O P Ac O O O Ac O O Ac P O O O P O P O O O", "tags": "010011110010000101000110111100010010000011101100100010111111000110101101212112222211122112221222111211121121112222121111211121222112122222212111111111111111111111111111", "positions_angstrom": [[7.958, 3.794, 7.564], [6.161, 8.586, 9.98], [5.118, 6.359, 5.264], [9.864, 5.05, 6.013], [2.894, 9.721, 9.436], [0.76, 2.845, 9.654], [3.289, 4.442, 10.943], [6.458, 10.244, 12.026], [9.252, 0.925, 7.715], [0.346, 1.408, 5.582], [4.577, 3.635, 11.497], [6.62, 9.999, 7.578], [1.799, 3.466, 8.526], [5.679, 4.941, 7.353], [5.818, 0.955, 5.405], [1.102, 8.424, 13.811], [1.825, 1.175, 6.26], [6.18, 8.699, 11.608], [1.164, 7.209, 6.471], [4.845, 2.131, 5.956], [5.746, 4.946, 5.72], [6.417, 3.56, 9.606], [6.895, 2.389, 11.832], [1.703, 10.051, 6.265], [0.952, 1.359, 10.289], [4.81, 8.129, 12.278], [7.76, 6.237, 11.687], [6.536, 5.172, 11.625], [5.318, 7.782, 7.594], [0.31, 5.913, 7.045], [3.46, 8.271, 5.919], [2.062, 4.076, 11.849], [8.858, 8.914, 8.744], [5.643, 9.071, 8.527], [2.931, 8.787, 10.72], [2.117, 8.838, 8.344], [7.311, 4.863, 5.255], [4.976, 3.59, 5.204], [1.847, 2.175, 7.548], [2.095, 8.552, 6.746], [9.434, 7.456, 9.388], [0.363, 9.698, 13.138], [7.846, 0.641, 9.997], [9.296, 1.217, 6.086], [0.144, 7.229, 14.23], [3.098, 3.991, 9.361], [4.357, 10.012, 8.845], [9.771, 6.56, 8.07], [8.293, 6.524, 10.16], [6.4, 3.652, 8.037], [5.002, 7.804, 5.994], [8.697, 2.614, 5.51], [0.146, 7.531, 10.413], [8.28, 0.032, 5.536], [10.358, 0.251, 9.898], [8.836, 0.775, 12.501], [7.294, 9.718, 18.799], [9.015, 0.011, 9.031], [7.504, 0.904, 11.564], [2.237, 7.671, 12.875], [6.719, 10.214, 5.941], [3.318, 1.574, 5.682], [5.481, 2.404, 7.466], [0.848, 1.498, 11.901], [10.388, 0.722, 12.911], [8.514, 4.124, 6.068], [2.353, 0.684, 9.855], [6.064, 8.851, 5.316], [6.148, 3.68, 11.171], [7.303, 7.718, 12.207], [1.253, 4.799, 7.777], [3.393, 7.633, 11.702], [6.312, 2.853, 23.05], [8.71, 9.692, 20.777], [7.777, 2.851, 24.443], [7.71, 2.136, 18.259], [3.434, 6.13, 11.07], [1.059, 6.353, 23.053], [1.06, 9.858, 23.05], [1.062, 2.856, 23.06], [9.035, 9.866, 22.852], [3.823, 8.107, 24.809], [1.896, 6.702, 20.036], [3.38, 9.468, 16.89], [5.502, 5.387, 17.27], [6.629, 4.599, 24.872], [3.786, 9.868, 22.854], [7.002, 4.084, 18.317], [10.158, 4.656, 21.237], [3.822, 4.605, 24.82], [5.199, 8.102, 23.344], [7.782, 6.35, 24.442], [7.928, 4.31, 20.139], [1.384, 8.106, 24.862], [9.038, 2.854, 22.861], [5.193, 1.104, 23.342], [6.276, 1.114, 19.341], [6.854, 6.214, 19.102], [2.747, 2.296, 18.916], [10.443, 1.106, 23.345], [4.522, 10.681, 18.878], [3.806, 9.976, 20.724], [1.174, 1.035, 19.694], [6.635, 8.101, 24.868], [3.731, 6.25, 20.787], [3.245, 1.072, 17.33], [7.782, 9.855, 24.439], [3.867, 2.851, 20.635], [10.277, 1.061, 21.26], [4.941, 4.676, 21.237], [2.532, 6.353, 24.439], [6.309, 9.853, 23.054], [2.53, 2.855, 24.447], [9.069, 4.605, 24.816], [3.095, 7.068, 15.976], [1.378, 1.103, 24.871], [4.446, 2.43, 16.655], [2.623, 1.175, 21.109], [2.567, 4.403, 20.557], [1.225, 0.672, 17.687], [9.069, 1.103, 24.817], [2.065, 9.522, 19.867], [5.17, 1.06, 21.185], [8.648, 6.295, 20.684], [6.626, 1.104, 24.868], [0.032, 2.833, 19.385], [3.82, 1.106, 24.816], [1.381, 4.607, 24.874], [10.447, 8.106, 23.34], [9.074, 2.76, 20.772], [0.699, 8.155, 19.325], [10.446, 4.603, 23.348], [4.563, 8.13, 21.214], [9.036, 6.356, 22.856], [9.074, 8.107, 24.809], [3.789, 6.351, 22.856], [2.531, 9.858, 24.437], [3.787, 2.858, 22.862], [5.194, 4.6, 23.347], [7.696, 8.013, 20.894], [6.31, 6.349, 23.057], [0.948, 4.79, 19.468], [9.966, 6.335, 19.12], [10.201, 8.116, 21.158], [8.157, 4.699, 16.969], [7.209, 9.932, 16.351], [9.382, 0.744, 17.006], [8.787, 5.581, 12.704], [6.056, 7.925, 17.4], [5.696, 6.611, 18.191], [9.959, 5.915, 16.26], [10.157, 2.911, 16.303], [1.245, 8.083, 17.317], [8.602, 8.083, 17.343], [3.342, 4.47, 16.108], [10.524, 1.559, 14.344], [0.838, 4.135, 14.519], [0.472, 5.768, 12.045], [0.675, 2.77, 15.184], [1.442, 4.93, 17.569], [1.817, 9.095, 15.111], [2.055, 2.277, 15.643], [2.466, 8.383, 16.368], [7.785, 1.076, 20.726], [7.342, 8.908, 17.437], [4.384, 6.827, 18.902], [5.43, 2.932, 19.29], [10.003, 9.94, 19.22]]}, "run_times": ["melt and quench of 2 cells with the learned potential PET-MAD, 64 runs (168 atoms): 2,144 to 7,727 s each on 4 vCPUs (AMD EPYC, Intel Xeon).", "r²SCAN relaxation, 127 runs (168 atoms): 392 to 2,006 s each on 16 vCPUs (AMD EPYC, Intel Xeon).", "HSE06 single point, 4 runs (168 atoms): 931 to 1,715 s each on 16 vCPUs (AMD EPYC, Intel Xeon)."]}